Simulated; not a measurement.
{"formula": "Sc4MgAg5", "space_group": "P4/mmm", "property": "electric field gradients and quadrupole couplings", "method": {"name": "r²SCAN", "program": "dft", "known_error": "In our tests on 74 crystals, 83 quadrupole couplings of various elements lay typically 10% from the measured ones, and within 25% four times in five, though small ones can be far off."}, "notes": ["The gradients are for atoms at rest. Vzz is the tensor's principal value of largest size. A coupling is the size of eQVzz/h, for the isotope's tabulated quadrupole moment Q (Stone, IAEA, INDC(NDS)-0833, 2021). A site's number counts its element's sites in the structure's order."], "caution": "Some of these results are doubtful; see the notes after them.", "values": {"sites": {"Sc1": {"Vzz_1e21_V_per_m2": -0.15, "asymmetry": 0.0, "Vzz_axis": "along c", "isotope": "45Sc", "quadrupole_coupling_size_MHz": 0.774, "highest_NQR_line_MHz": 0.166}, "Sc2": {"Vzz_1e21_V_per_m2": -0.23, "asymmetry": 0.0, "Vzz_axis": "along c", "isotope": "45Sc", "quadrupole_coupling_size_MHz": 1.2, "highest_NQR_line_MHz": 0.258}, "Mg": {"Vzz_1e21_V_per_m2": -0.4, "asymmetry": 0.0, "isotope": "25Mg", "quadrupole_coupling_size_MHz": 1.91, "highest_NQR_line_MHz": 0.574}, "Ag1": {"Vzz_1e21_V_per_m2": 0.39, "asymmetry": 0.0}, "Ag2": {"Vzz_1e21_V_per_m2": -1.02, "asymmetry": 0.0}, "Ag3": {"Vzz_1e21_V_per_m2": 0.13, "asymmetry": 0.0}}}, "structure": {"cell": {"a": 3.397, "c": 16.974}, "sites": [["Sc", "2g", 0, 0, 0.1966], ["Sc", "2g", 0, 0, 0.3988], ["Mg", "1a", 0, 0, 0], ["Ag", "1d", 0.5, 0.5, 0.5], ["Ag", "2h", 0.5, 0.5, 0.0969], ["Ag", "2h", 0.5, 0.5, 0.2971]], "relaxed_in": "r²SCAN", "starting_structure": "a calculated one from the Alexandria database"}, "ground_state": {"method": "r²SCAN", "program": "dft", "energy_above_hull_meV_per_atom": 11, "magnetic_order": "none"}, "notes_on_the_results": {"notes": ["At Sc2, a coarser mesh of k-points changes the gradient by 10%.", "At Mg, Ag1, Ag2 and Ag3, a coarser mesh of k-points may change the gradient by up to a quarter, or by 0.04 × 10²¹ V/m² where it is small."]}, "run_times": {"this_property": ["r²SCAN single point with electric field gradients, 2 runs (10 atoms): 10 s (1,014 k-points) and 17 s (2,028 k-points) on 16 vCPUs (AMD EPYC)."]}}